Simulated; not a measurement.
{"material": "amorphous SiO₂/largely crystalline HfO₂ with an oxide layer of 50% La and 50% Mg", "family": "dipole layers between amorphous silica and largely crystalline hafnia", "design": {"dopant": "La", "codopant": "Mg", "share": 50}, "added_cations_1e14_per_cm2": {"La": 3.63, "Mg": 3.63}, "method": "Learned potentials made this structure. NEP89 quenched the two films, and PET-MAD relaxed them, and then, with every mass set to 25 u, melted the middle of the stack at 5000 K, held it at 3200 K for 4.5 ps, cooled it to 1400 K in 9 ps and then to 100 K, and relaxed it. r²SCAN at 500 eV (PAW, Γ point, dipole correction) then relaxed it for up to 12 steps, towards 0.12 eV/Å. Atoms tagged 0 stayed where the potentials put them, and those tagged 2 moved as one body. The undoped stacks' and crystalline oxides' values were calculated beforehand in the DFT code, with the same PAW files. A threshold shift is the vacuum step of a blank, which is the same stack with a layer of HfO₂, less this stack's.", "check_against_measurements": "This method missed its check: for six elements, differences between mean shifts were 0.32 V off, where 0.25 was allowed and predicting no change gives 0.44. That supports a large change's direction, and not its size. The other quantities are unchecked.", "limits": "There is no silicon channel, gate metal or fixed charge, and the layer was put at the interface by hand. The potentials have no explicit long-range electrostatics. PET-MAD's energies favour large dipoles more than r²SCAN's do, so it probably exaggerates differences between layers. The slab's free faces can set its gap. The melt's height is fixed by an assumed volume for each oxide, which the added thickness mostly repeats.", "note": "This is one small glass. Its step scatters from glass to glass by 0.6 to 1.2 V, depending on the layer, so only the mean of many is a prediction. A state's shares are as the DFT code divides it among the atoms, and another division would give other shares.", "zero_of_the_shifts": "The blank only adds HfO₂ to HfO₂, which should shift nothing, yet its vacuum step lies 0.26 ± 0.05 V from that of the stack with no layer, for an unknown cause. So the zero of these shifts is unsure by about that much, and those from the blank were mostly more negative than the measured ones.", "threshold_shift_of_all_cells_V": {"mean": -0.512, "standard_error": 0.077, "cells": 128, "mean_from_the_stack_with_no_layer": -0.247}, "r2SCAN": {"vacuum_step_hafnia_less_silica_eV": -1.256, "slab_gap_eV": 4.143, "highest_filled_state_shares": {"Si": 0.01, "O": 0.95, "Hf": 0.03, "La": 0.01, "Mg": 0.0}, "lowest_empty_state_shares": {"Si": 0.0, "O": 0.39, "Hf": 0.61, "La": 0.0, "Mg": 0.0}, "threshold_shift_V": 0.016, "largest_force_left_eV_per_angstrom": 0.114, "dopants": {"La": {"effective_coordination_number": 5.74, "oxygen_bond_angstrom": 2.458, "share_of_its_oxygens_on_Si": 0.4, "share_of_its_oxygens_on_Hf": 0.6}, "Mg": {"effective_coordination_number": 4.12, "oxygen_bond_angstrom": 2.013, "share_of_its_oxygens_on_Si": 0.43, "share_of_its_oxygens_on_Hf": 0.57}}, "Si_O_Si_bridges": 42, "oxygens_on_one_Si": 12, "O_O_bonds": 0}, "structure_from_the_learned_potentials": {"cell_angstrom": [10.5, 10.5, 29.0], "elements": "Si Si O O O O Si Si O Si Si Si O O Si O O O O O Si Si Si O Si Si O O Si Si O Si O O O O O Si Si O O O O O O O O O O O Si O Si O O O Si O O O Si O O O O O O O O Si Si O O O O O Hf Hf Hf O O O Hf O O O O O Hf O Hf O Hf O O O O Hf O O Hf O Hf Hf Hf O O Hf Hf O Hf O O O O O Hf O O O O O Hf Hf Hf O Hf O Hf O O O O O O Hf O O O O O Hf O Hf La O Mg Mg O La O O O La O Mg La O O O Mg O", "tags": "111011101000100000101010100111110001000011100110010010100101111001100101112111111212122221212121122212221112112222121112212121122211112222221121111111111111111111", "positions_angstrom": [[2.412, 0.653, 12.013], [8.264, 0.863, 9.446], [1.903, 5.762, 9.848], [2.651, 1.291, 7.457], [3.601, 1.413, 12.857], [10.226, 8.327, 11.777], [4.891, 7.079, 11.57], [8.625, 1.405, 6.348], [9.512, 3.687, 13.252], [2.862, 2.906, 7.388], [1.826, 6.92, 8.74], [10.411, 3.842, 6.298], [8.068, 9.409, 12.793], [6.499, 3.457, 7.621], [7.624, 4.631, 7.665], [4.256, 3.054, 6.466], [7.015, 5.874, 6.841], [8.949, 10.359, 5.925], [5.427, 8.012, 12.755], [7.37, 8.236, 5.799], [3.452, 2.554, 14.022], [3.783, 0.12, 7.495], [3.398, 2.819, 10.296], [3.461, 9.398, 6.463], [8.916, 9.111, 11.365], [7.291, 8.768, 9.006], [8.755, 1.414, 7.991], [7.622, 2.136, 10.157], [8.567, 9.41, 14.435], [7.373, 5.182, 10.795], [2.829, 9.873, 16.129], [2.3, 5.37, 11.356], [2.096, 7.242, 5.594], [6.136, 8.044, 8.115], [7.091, 1.838, 5.861], [0.923, 5.391, 12.232], [9.135, 4.276, 7.211], [0.604, 6.722, 6.082], [6.324, 7.329, 6.652], [3.176, 3.6, 8.846], [2.382, 1.568, 10.624], [1.217, 0.253, 12.987], [6.838, 3.903, 11.661], [7.843, 4.937, 9.229], [9.776, 2.42, 5.716], [7.805, 8.254, 10.459], [1.796, 8.316, 9.596], [1.421, 3.504, 6.881], [3.222, 7.095, 7.917], [8.723, 5.668, 11.573], [3.409, 7.758, 6.439], [8.639, 8.682, 8.046], [6.422, 2.405, 11.218], [4.869, 7.239, 5.93], [4.429, 7.966, 10.301], [10.0, 7.893, 5.816], [8.78, 8.806, 6.398], [2.998, 9.696, 11.515], [7.026, 10.352, 9.253], [6.046, 6.121, 10.952], [9.768, 5.182, 12.719], [4.447, 1.983, 15.205], [2.987, 3.93, 11.384], [5.224, 0.85, 7.27], [3.758, 9.966, 8.956], [9.942, 6.16, 14.012], [4.958, 2.38, 10.475], [0.204, 5.249, 5.461], [0.657, 6.54, 7.699], [3.208, 8.987, 10.072], [5.748, 2.313, 6.749], [9.214, 0.01, 10.491], [1.962, 6.386, 15.716], [3.399, 1.237, 17.889], [7.993, 2.741, 23.534], [6.589, 1.446, 12.5], [2.313, 6.395, 17.634], [2.582, 3.165, 18.269], [2.375, 9.724, 18.101], [8.745, 4.217, 18.125], [1.126, 9.772, 19.894], [2.744, 6.246, 23.527], [5.217, 8.177, 19.353], [10.435, 2.744, 23.476], [1.08, 8.06, 17.85], [7.995, 6.24, 23.529], [2.737, 9.745, 23.531], [10.389, 7.997, 21.52], [9.14, 7.993, 23.106], [9.152, 6.507, 18.994], [6.553, 9.741, 22.006], [1.1, 6.247, 19.861], [9.141, 0.99, 23.108], [1.02, 4.626, 17.757], [7.666, 4.488, 21.717], [3.695, 7.809, 18.039], [5.997, 0.763, 17.583], [3.887, 0.992, 23.107], [5.139, 0.991, 21.522], [7.668, 0.989, 21.72], [10.251, 4.725, 19.335], [5.14, 7.99, 21.52], [3.887, 7.994, 23.103], [3.89, 4.493, 23.108], [7.963, 2.768, 17.073], [9.642, 2.731, 15.982], [6.085, 6.262, 19.769], [1.304, 6.246, 22.0], [5.165, 4.196, 15.625], [3.874, 9.82, 19.491], [6.553, 6.24, 22.005], [7.667, 7.992, 21.718], [5.139, 4.491, 21.523], [10.391, 0.992, 21.521], [9.147, 9.529, 19.177], [10.436, 6.245, 23.474], [10.356, 8.0, 19.448], [8.577, 1.317, 18.307], [0.795, 2.768, 19.651], [2.417, 7.996, 21.712], [2.418, 0.995, 21.715], [0.822, 0.598, 17.677], [6.552, 2.738, 22.007], [4.621, 0.305, 16.127], [1.301, 9.746, 22.001], [6.363, 2.672, 19.895], [4.969, 1.082, 19.394], [10.431, 9.746, 23.476], [1.304, 2.744, 22.003], [2.742, 2.745, 23.532], [3.349, 3.92, 16.596], [3.472, 5.076, 18.817], [5.74, 6.093, 15.564], [6.332, 9.872, 19.933], [5.178, 9.741, 23.474], [9.14, 4.49, 23.104], [5.184, 2.741, 23.48], [5.186, 6.245, 23.48], [7.989, 9.741, 23.539], [2.418, 4.494, 21.717], [3.866, 2.81, 19.743], [5.278, 4.389, 19.417], [10.39, 4.49, 21.518], [10.227, 0.815, 19.309], [0.463, 0.792, 15.26], [6.14, 4.19, 17.57], [5.891, 7.825, 14.659], [8.021, 2.365, 13.861], [6.552, 8.301, 17.88], [1.128, 7.933, 13.46], [7.737, 8.278, 15.229], [10.153, 9.098, 14.673], [1.902, 2.588, 14.5], [0.709, 4.453, 15.27], [3.398, 6.406, 12.017], [6.046, 10.063, 12.916], [7.523, 6.426, 17.163], [4.136, 4.004, 13.863], [8.48, 0.514, 14.78], [5.469, 9.755, 14.75], [7.474, 10.071, 18.321], [6.954, 3.204, 15.315]]}, "structure_after_r2SCAN": {"cell_angstrom": [10.5, 10.5, 29.0], "elements": "Si Si O O O O Si Si O Si Si Si O O Si O O O O O Si Si Si O Si Si O O Si Si O Si O O O O O Si Si O O O O O O O O O O O Si O Si O O O Si O O O Si O O O O O O O O Si Si O O O O O Hf Hf Hf O O O Hf O O O O O Hf O Hf O Hf O O O O Hf O O Hf O Hf Hf Hf O O Hf Hf O Hf O O O O O Hf O O O O O Hf Hf Hf O Hf O Hf O O O O O O Hf O O O O O Hf O Hf La O Mg Mg O La O O O La O Mg La O O O Mg O", "tags": "111011101000100000101010100111110001000011100110010010100101111001100101112111111212122221212121122212221112112222121112212121122211112222221121111111111111111111", "positions_angstrom": [[2.432, 0.736, 11.976], [8.246, 0.89, 9.439], [1.911, 5.783, 9.859], [2.651, 1.291, 7.457], [3.614, 1.542, 12.791], [10.244, 8.409, 11.747], [4.896, 7.154, 11.544], [8.625, 1.405, 6.348], [9.527, 3.81, 13.168], [2.862, 2.906, 7.388], [1.826, 6.92, 8.74], [10.411, 3.842, 6.298], [8.091, 9.562, 12.743], [6.499, 3.457, 7.621], [7.624, 4.631, 7.665], [4.256, 3.054, 6.466], [7.015, 5.874, 6.841], [8.949, 10.359, 5.925], [5.429, 8.173, 12.66], [7.37, 8.236, 5.799], [3.482, 2.772, 13.88], [3.783, 0.12, 7.495], [3.391, 2.866, 10.297], [3.461, 9.398, 6.463], [8.932, 9.178, 11.34], [7.291, 8.768, 9.006], [8.755, 1.414, 7.991], [7.594, 2.177, 10.111], [8.582, 9.629, 14.376], [7.39, 5.268, 10.778], [2.938, 10.314, 16.029], [2.314, 5.436, 11.378], [2.096, 7.242, 5.594], [6.136, 8.044, 8.115], [7.091, 1.838, 5.861], [0.951, 5.508, 12.262], [9.135, 4.276, 7.211], [0.604, 6.722, 6.082], [6.324, 7.329, 6.652], [3.176, 3.6, 8.846], [2.38, 1.606, 10.572], [1.228, 0.376, 12.946], [6.873, 3.986, 11.641], [7.843, 4.937, 9.229], [9.776, 2.42, 5.716], [7.816, 8.291, 10.465], [1.772, 8.334, 9.572], [1.421, 3.504, 6.881], [3.222, 7.095, 7.917], [8.734, 5.794, 11.528], [3.409, 7.758, 6.439], [8.639, 8.682, 8.046], [6.427, 2.502, 11.183], [4.869, 7.239, 5.93], [4.387, 7.977, 10.259], [10.0, 7.893, 5.816], [8.78, 8.806, 6.398], [2.985, 9.75, 11.501], [7.026, 10.352, 9.253], [6.057, 6.199, 10.932], [9.776, 5.314, 12.68], [4.494, 2.265, 15.073], [2.94, 3.966, 11.382], [5.224, 0.85, 7.27], [3.758, 9.966, 8.956], [9.913, 6.302, 13.971], [4.96, 2.471, 10.458], [0.204, 5.249, 5.461], [0.657, 6.54, 7.699], [3.175, 9.007, 10.065], [5.748, 2.313, 6.749], [9.227, 0.066, 10.461], [1.959, 6.834, 15.553], [3.539, 1.715, 17.753], [8.06, 3.313, 23.358], [6.59, 1.569, 12.475], [2.311, 6.907, 17.486], [2.612, 3.599, 18.118], [2.467, 10.256, 17.983], [8.788, 4.758, 17.903], [1.197, 10.311, 19.733], [2.81, 6.817, 23.352], [5.272, 8.724, 19.184], [10.502, 3.315, 23.301], [1.128, 8.618, 17.665], [8.062, 6.811, 23.353], [2.804, 10.316, 23.356], [10.456, 8.568, 21.344], [9.207, 8.564, 22.931], [9.206, 7.044, 18.829], [6.62, 10.312, 21.831], [1.163, 6.788, 19.662], [9.208, 1.562, 22.933], [1.048, 5.126, 17.596], [7.733, 5.059, 21.541], [3.709, 8.29, 17.962], [6.155, 1.352, 17.399], [3.954, 1.564, 22.931], [5.206, 1.562, 21.346], [7.735, 1.56, 21.545], [10.275, 5.265, 19.15], [5.206, 8.562, 21.344], [3.954, 8.565, 22.928], [3.956, 5.064, 22.933], [7.953, 3.225, 16.973], [9.636, 3.055, 15.885], [6.129, 6.801, 19.548], [1.37, 6.817, 21.825], [5.161, 4.512, 15.47], [3.973, 10.36, 19.342], [6.62, 6.811, 21.83], [7.734, 8.564, 21.543], [5.206, 5.063, 21.348], [10.457, 1.564, 21.345], [9.252, 10.069, 18.929], [10.503, 6.816, 23.298], [10.418, 8.54, 19.263], [8.64, 1.885, 18.282], [0.873, 3.322, 19.523], [2.484, 8.568, 21.537], [2.485, 1.567, 21.54], [0.967, 1.224, 17.552], [6.619, 3.31, 21.831], [4.768, 0.634, 16.013], [1.368, 10.317, 21.826], [6.432, 3.245, 19.732], [5.085, 1.632, 19.22], [10.498, 10.317, 23.3], [1.371, 3.316, 21.828], [2.809, 3.316, 23.357], [3.303, 4.256, 16.38], [3.499, 5.547, 18.558], [5.693, 6.407, 15.437], [6.424, 10.428, 19.761], [5.245, 10.312, 23.298], [9.207, 5.061, 22.928], [5.251, 3.312, 23.305], [5.253, 6.816, 23.304], [8.055, 10.313, 23.364], [2.485, 5.066, 21.541], [3.924, 3.335, 19.586], [5.286, 4.922, 19.245], [10.457, 5.062, 21.343], [10.319, 1.372, 19.158], [0.446, 1.094, 15.137], [6.141, 4.614, 17.418], [5.889, 8.091, 14.553], [7.997, 2.577, 13.789], [6.526, 8.89, 17.665], [1.155, 8.109, 13.472], [7.747, 8.487, 15.148], [10.162, 9.338, 14.65], [1.93, 2.827, 14.34], [0.787, 4.718, 15.183], [3.424, 6.47, 12.016], [6.052, 10.209, 12.783], [7.485, 6.871, 17.074], [4.168, 4.223, 13.692], [8.475, 0.732, 14.709], [5.518, 10.019, 14.636], [7.561, 10.601, 18.156], [6.948, 3.524, 15.186]]}, "run_times": ["melt and quench of 2 cells with the learned potential PET-MAD, 64 runs (162 atoms): 2,331 to 4,431 s each on 4 vCPUs (AMD EPYC, Intel Xeon).", "r²SCAN relaxation, 128 runs (162 atoms): 132 to 919 s each on 16 vCPUs (AMD EPYC, Intel Xeon).", "HSE06 single point, 4 runs (162 atoms): 407 to 680 s each on 16 vCPUs (AMD EPYC, Intel Xeon)."]}